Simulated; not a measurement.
{"formula": "Li2CdSnS4", "space_group": "Pmn2_1", "property": "second-order optical susceptibility", "method": {"name": "r²SCAN perturbation theory to third order, for the electrons at low frequency with the ions held", "program": "The DFT code, with our own scripts for the figures over directions", "known_error": "In our tests on 17 crystals with gaps over 1.5 eV in r²SCAN, a main entry was typically 15% from the one measured with infrared light and at worst 3 times it, in NaNO₂, and small entries were far rougher."}, "notes": ["The response has local fields but no excitons, and keeps r²SCAN's own gap, which is about 2.5 eV on its k-mesh, though a mesh can miss the band edges.", "d is half of χ⁽²⁾, in Voigt's notation with x, y and z along a, b and c. Symmetry, and Kleinman's at low frequency, gives the entries that aren't listed, and all change sign in the inverted crystal.", "A powder's d is Kurtz and Perry's root mean square over orientations, which ignores phase matching. The largest d is a size, without its sign.", "Miller's ratio is the powder's d over the cube of the mean linear susceptibility.", "Where a cation has a lone pair, as Pb, Bi and Sn can, r²SCAN can greatly overstate the polar distortion, as it did in PbTiO₃ and Sn₂P₂S₆.", "The values leave out spin–orbit coupling.", "The remaining notes are on the crystal's structure and ground state.", "The gap in r²SCAN is typically 20 to 30% too narrow, by our tests."], "values": {"powder_d_pm_per_V": 5.78, "largest_d_with_pump_and_harmonic_polarised_alike_pm_per_V": 11.7, "light_polarised_for_that_d": "along c", "d_pm_per_V": {"d33": -11.7, "d32": 5.55, "d31": 4.11}, "refractive_indices_for_light_polarised": {"along a": 2.177, "along b": 2.081, "along c": 2.158}, "miller_ratio_pm_per_V": 0.126}, "structure": {"cell": {"a": 8, "b": 6.988, "c": 6.536}, "sites": [["Li", "4b", 0.2482, 0.1684, 0], ["Cd", "2a", 0, 0.3419, 0.5], ["Sn", "2a", 0, 0.6698, 0.9977], ["S", "2a", 0, 0.3424, 0.1089], ["S", "2a", 0, 0.6847, 0.63], ["S", "4b", 0.2408, 0.8375, 0.1257]], "relaxed_in": "r²SCAN", "starting_structure": "a measured one from the Crystallography Open Database"}, "ground_state": {"method": "r²SCAN", "program": "dft", "energy_above_hull_meV_per_atom": 0, "magnetic_order": "none"}, "run_times": {"this_property": ["r²SCAN DFPT Raman tensors and χ⁽²⁾ with their ground state (16 atoms, 48 k-points, 180-point k-mesh for the density and further k-points of its own for the field's response): 7.9 min on 16 vCPUs (Intel Xeon)."]}}